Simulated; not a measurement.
{"formula": "Sn", "space_group": "I4/mmm", "property": "optical response and colour of a metal", "method": {"name": "r²SCAN", "program": "dft", "known_error": "In our tests on 21 metals, its reflectance near 633 nm missed the measured one by 4 percentage points in the median, but by 19 to 28 in copper, TiN and AuAl₂, and in an earlier test by 38 in VN."}, "notes": ["The spectrum is that of independent particles, without local fields or spin–orbit coupling. The free electrons' damping isn't calculated, but taken as 0.1 eV. The transitions between bands are smeared by 0.1 eV, and their lifetimes, which would smooth peaks and dips, are left out.", "A reflectance is a flat surface's at normal incidence, and the colour is that of its mirror reflection in daylight. They and ε are means over polarisations. The film is free-standing and has that mean ε, and the sunlight is AM1.5G. The sphere is far smaller than the wavelength, and a value for a range is a mean over photon energy. The dip is the lowest clear local minimum from 390 to 750 nm, and its place is only rough.", "The lowest plasmon is taken as the first energy at which ε₁ rises through zero with an ε₂ under 2, or under 5 if that zero is sharp. The strongest peak of energy loss can lie far higher. Over 8 eV ε₁ often grazes zero, so the plasmon can be many eV wide, and another zero could have counted. Its energy hasn't been tested against measurement.", "The remaining notes are on the crystal's structure and ground state.", "A real form can lie above another if it is made at high pressure or temperature. DFT can also misrank two forms, as r²SCAN puts rutile above anatase, and hcp Co above bcc.", "r²SCAN puts grey tin, the reference for Sn, about 0.1 eV per atom too far below white tin, the metal (against the real difference in Mehl et al., arXiv:2010.07168). So a metal's formation energy can be about 0.1 eV too high for each Sn atom, as our fit to measured intermetallics also finds, with a wide scatter. That changes its energy above the hull only where elemental Sn is a competing phase."], "caution": "The crystal's structure or ground state is in some doubt; see the notes after the results.", "structure": {"cell": {"a": 4.056, "c": 3.31}, "sites": [["Sn", "2a", 0, 0, 0]], "relaxed_in": "r²SCAN", "starting_structure": "a calculated one from the Open Quantum Materials Database"}, "values": {"unscreened_plasma_energy_of_free_electrons_eV": 11.39, "least_unscreened_plasma_energy_over_polarisations_eV": 10.92, "polarisation_of_plasmon_and_onset": "along c", "lowest_plasmon_eV": 13.17, "interband_onset_eV": null, "reflectance_percent": {"450 nm": 86, "550 nm": 84, "633 nm": 88, "650 nm": 88}, "permittivity_at_633_nm": {"ε1": -41, "ε2": 19}, "dip_in_reflectance": {"wavelength_nm": 490, "reflectance_percent": 83}, "interband_ε2": {"0.5 eV": 20, "0.75 eV": 17, "1 eV": 24, "1.25 eV": 35, "1.5 eV": 38, "2 eV": 16, "3 eV": 7.4, "5 eV": 2.4}, "plasmonic_quality_−ε1/ε2_at_633_nm": 2.2, "colour_CIELAB": {"L*": 94, "a*": 2, "b*": 0, "C*": 2}, "sunlight_absorbed_by_an_opaque_piece_percent": 12, "daylight_through_a_10_nm_film_percent": 13, "width_of_hyperbolic_range_eV": 0.0, "absorption_of_a_small_sphere_in_water_um2_per_um3": {"400 to 700 nm": 4.7, "700 to 1350 nm": 1.2}, "mean_interband_ε2_from_800_to_2500_nm": 27}, "ground_state": {"method": "r²SCAN", "program": "dft", "energy_above_hull_meV_per_atom": 230, "magnetic_order": "none"}, "notes_on_the_results": {"notes": ["The free electrons' plasma energy is 11.39 eV (10.9 across c and 12.3 along c). The plasmon is given for light polarised along c, where the crystal conducts best. With the transitions between bands, the lowest plasmon lies at 13.17 eV, where that polarisation's ε₁ rises through zero and ε₂, with the free electrons' part, is 0.11.", "Up to 8 eV, the mean ε₂ of the transitions between bands has local peaks of 37 at 1.4 eV and 2.7 at 5.1 eV. For light polarised along c, the ε₂ of the transitions between bands is already over 1 at 0.3 eV, the lowest energy that is looked at, so no onset is given. But it falls under 1 higher up. Counting only energies below 5 eV, it stays there longest from 4.71 eV, and that stretch lasts up to 21 eV, as far as is looked. A clear window, in which it stays under 1 just above the plasmon, is looked for only where the plasmon lies under 5 eV.", "At 633 nm, depending on the polarisation, it reflects 86% across c and 92% along c, a contrast of 6 points.", "The absorption of a small sphere of it in water has no strong, clear peak between 0.5 and 5 eV, but rises to 90 μm² per μm³ by 5 eV. The sphere's plasmon needs ε₁ near −3.5 and a small ε₂.", "The remaining notes are on the crystal's structure and ground state.", "Another structure of this formula, a measured one (COD 9008568) in space group Fd-3m, lies 230 meV per atom below the crystal."]}, "run_times": {"this_property": ["r²SCAN single point with independent-particle optics (1 atom, 13×13×13 k-mesh, 18 bands, k·p interpolation between the k-points): 29 s on 4 vCPUs (Intel Xeon)."]}}